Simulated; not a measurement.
{"material": "amorphous P₀.₉B₀.₁O₂.₄ on Ge", "family": "amorphous insulators on silicon, germanium and other cubic channels", "design": {"channel": "Ge", "host": "P", "guest": "B", "share": 0.1, "nitrogen": 0}, "what": "one cell of amorphous P₀.₉B₀.₁O₂.₄", "formula": "B3O77P29", "method": "Quenched from the melt with the learned potential PET-MAD, which also gave the vibrations, and relaxed with its cell in r²SCAN (our DFT code). The gap with vibrations is from one snapshot, so its difference from the gap at rest is noisy. A gap is at Γ. It passes over one filled level for every 20 anions, and up to as many empty ones that are spread over fewer than ten atoms. The optical permittivity is from r²SCAN in VASP.", "check_against_measurements": {"summary": "This method failed its check, against internal photoemission from one group on 12 channels and photoemission from seven groups on silicon. Between channels, a change in the insulator's conduction edge over the channel's valence edge was 0.68 eV off (root mean square), where 0.5 was allowed and predicting no change gives 0.70. A change of insulator was 0.69 eV off for electrons, against 0.64, and 0.87 for holes, against 0.92. Without silica, both were about twice as far off as predicting no change. Against internal photoemission, the conduction edges of insulators other than silica lay 0.5 eV too low on silicon, on average, and 0.5 eV too high on germanium. Barriers for holes were 0.7 eV too high on average, and Al₂O₃'s and HfO₂'s on silicon 0.9 to 2.3 eV too high. Nine of the alloy channels weren't compared, SiGe among them. The channel's gap, which the barrier for electrons subtracts, is unchecked, as are the density, the permittivity and the bonds.", "properties": {}}, "caveats": ["By our own rule, a cell is partly crystallised if its cations' strongest Bragg peak is over half a perfect crystal's. Glassy ones have 0.15 to 0.4 of it, and some lie between.", "The hybrid's gaps of these glasses can miss those of real films by about 2 eV either way. Silica's is 9.9 eV against a measured 8.9 (Afanas'ev and Stesmans, 2000)."], "quench_ps": 14.4, "partly_crystallised": false, "density_g_cm3": 1.792, "optical_permittivity_zz": 1.897, "gap_ev": {"r2scan": 5.347, "hse06": 6.462, "dielectric_dependent_pbe0": 10.224, "dielectric_dependent_pbe0_with_vibrations": 9.203}, "cations": {"B": {"anions_around": 3.667, "median_bond_angstrom": 1.424}, "P": {"anions_around": 4.0, "median_bond_angstrom": 1.569}}, "largest_force_left_ev_angstrom": 0.954, "structure_from_learned_potential": {"lattice_angstrom": [[12.833, 0.0, 0.0], [0.0, 12.833, 0.0], [0.0, 0.0, 12.833]], "sites_fractional": [["P", 0.411, 0.8657, 0.6817], ["O", 0.2096, 0.8778, 0.8197], ["O", 0.3243, 0.4526, 0.3507], ["P", 0.6365, 0.1566, 0.7344], ["O", 0.4674, 0.7446, 0.4396], ["O", 0.4396, 0.6506, 0.1194], ["O", 0.0615, 0.6037, 0.9023], ["O", 0.7659, 0.0278, 0.1699], ["O", 0.3572, 0.9668, 0.7288], ["O", 0.356, 0.2578, 0.3442], ["O", 0.9868, 0.7867, 0.3631], ["O", 0.0831, 0.2802, 0.2289], ["O", 0.8286, 0.2132, 0.1172], ["O", 0.7602, 0.8611, 0.2645], ["O", 0.6793, 0.0799, 0.5248], ["B", 0.2316, 0.4369, 0.7561], ["O", 0.5716, 0.3291, 0.3194], ["O", 0.9781, 0.5836, 0.3734], ["P", 0.9374, 0.5822, 0.1216], ["P", 0.3308, 0.314, 0.6303], ["O", 0.1131, 0.5011, 0.4941], ["P", 0.0023, 0.4933, 0.4645], ["P", 0.5794, 0.1449, 0.5636], ["O", 0.431, 0.2951, 0.9649], ["O", 0.0196, 0.241, 0.5115], ["O", 0.6931, 0.5702, 0.0125], ["O", 0.8168, 0.6851, 0.3373], ["O", 0.4585, 0.4566, 0.0781], ["P", 0.2975, 0.3461, 0.3998], ["P", 0.0661, 0.0833, 0.7216], ["O", 0.2736, 0.0549, 0.8886], ["O", 0.8181, 0.9506, 0.5872], ["O", 0.8296, 0.5374, 0.1547], ["P", 0.5756, 0.2544, 0.2356], ["P", 0.9473, 0.6878, 0.3272], ["O", 0.2487, 0.6366, 0.3158], ["O", 0.6697, 0.1773, 0.2336], ["O", 0.4352, 0.9397, 0.3735], ["O", 0.5519, 0.0842, 0.6716], ["O", 0.8829, 0.8759, 0.1059], ["P", 0.2296, 0.7671, 0.7735], ["P", 0.7072, 0.5643, 0.1247], ["O", 0.1814, 0.3237, 0.3959], ["O", 0.9101, 0.476, 0.5277], ["B", 0.9091, 0.0632, 0.3367], ["P", 0.3659, 0.2018, 0.2312], ["P", 0.3861, 0.5559, 0.0918], ["O", 0.7172, 0.6991, 0.1644], ["O", 0.9595, 0.6733, 0.2049], ["P", 0.9078, 0.8134, 0.8209], ["O", 0.6311, 0.7396, 0.3354], ["O", 0.2892, 0.1232, 0.2106], ["P", 0.7843, 0.1484, 0.1973], ["P", 0.4542, 0.3341, 0.0677], ["P", 0.8397, 0.9306, 0.1936], ["O", 0.5039, 0.1612, 0.4822], ["P", 0.7342, 0.7418, 0.2717], ["O", 0.1184, 0.8614, 0.5935], ["O", 0.2711, 0.702, 0.8666], ["O", 0.3005, 0.51, 0.1685], ["O", 0.4196, 0.2545, 0.6653], ["O", 0.1494, 0.3705, 0.7609], ["O", 0.9113, 0.6537, 0.023], ["O", 0.5898, 0.8617, 0.4846], ["O", 0.8213, 0.8835, 0.8357], ["O", 0.9939, 0.7973, 0.9142], ["O", 0.5622, 0.2981, 0.119], ["O", 0.1367, 0.7161, 0.7264], ["O", 0.7416, 0.0917, 0.7124], ["O", 0.2228, 0.2563, 0.6338], ["O", 0.0282, 0.0659, 0.6052], ["P", 0.3263, 0.5871, 0.8712], ["O", 0.511, 0.837, 0.7234], ["O", 0.9749, 0.833, 0.7214], ["O", 0.8549, 0.1469, 0.5672], ["O", 0.9994, 0.3977, 0.3692], ["O", 0.9171, 0.9749, 0.2772], ["O", 0.021, 0.5076, 0.111], ["O", 0.4298, 0.5858, 0.8275], ["O", 0.9958, 0.694, 0.5825], ["O", 0.6416, 0.6617, 0.5203], ["O", 0.312, 0.4211, 0.6858], ["O", 0.6429, 0.5158, 0.2053], ["O", 0.6214, 0.1938, 0.8386], ["O", 0.0058, 0.0342, 0.8027], ["O", 0.9649, 0.0667, 0.4268], ["O", 0.8869, 0.6871, 0.829], ["P", 0.9738, 0.6726, 0.9185], ["P", 0.0927, 0.3611, 0.3064], ["O", 0.6351, 0.2348, 0.6328], ["O", 0.2383, 0.5178, 0.8239], ["O", 0.3707, 0.3022, 0.1572], ["O", 0.0758, 0.2049, 0.7343], ["P", 0.0486, 0.7802, 0.6331], ["O", 0.4838, 0.1678, 0.2362], ["P", 0.9714, 0.14, 0.5243], ["P", 0.2511, 0.5307, 0.2794], ["P", 0.7775, 0.0546, 0.5991], ["B", 0.1467, 0.2792, 0.7076], ["O", 0.3204, 0.7792, 0.6926], ["O", 0.1491, 0.4665, 0.2691], ["O", 0.4044, 0.8912, 0.561], ["O", 0.8433, 0.1425, 0.3065], ["P", 0.4661, 0.8705, 0.4561], ["O", 0.1839, 0.0415, 0.71], ["O", 0.3139, 0.5597, 0.9906], ["P", 0.5929, 0.7382, 0.4547], ["P", 0.2567, 0.9931, 0.7966], ["O", 0.3412, 0.35, 0.5101]]}, "structure_after_r2scan": {"lattice_angstrom": [[12.192, -0.177, -1.528], [-0.177, 13.275, 0.493], [-1.528, 0.493, 12.595]], "sites_fractional": [["P", 0.3966, 0.8113, 0.6166], ["O", 0.2892, 0.8679, 0.7888], ["O", 0.2766, 0.4452, 0.3156], ["P", 0.7054, 0.0476, 0.7614], ["O", 0.4939, 0.7362, 0.3781], ["O", 0.3621, 0.6127, 0.1782], ["O", 0.0594, 0.679, 0.9965], ["O", 0.7865, 0.0529, 0.1624], ["O", 0.3608, 0.9244, 0.6267], ["O", 0.3675, 0.2786, 0.3583], ["O", 0.0675, 0.7263, 0.3781], ["O", 0.0139, 0.2175, 0.2758], ["O", 0.772, 0.247, 0.1268], ["O", 0.8236, 0.9049, 0.2963], ["O", 0.6705, 0.1317, 0.5355], ["B", 0.2452, 0.441, 0.7312], ["O", 0.6205, 0.2964, 0.3243], ["O", 0.951, 0.5571, 0.361], ["P", 0.8611, 0.6076, 0.1104], ["P", 0.3691, 0.3411, 0.639], ["O", 0.1392, 0.4819, 0.4693], ["P", 0.0164, 0.4731, 0.4547], ["P", 0.5782, 0.1144, 0.6083], ["O", 0.3421, 0.33, 0.9651], ["O", 0.0669, 0.2593, 0.593], ["O", 0.5488, 0.6801, 0.0605], ["O", 0.8565, 0.7196, 0.3556], ["O", 0.41, 0.4396, 0.1278], ["P", 0.2925, 0.3522, 0.3975], ["P", 0.1563, 0.0786, 0.7542], ["O", 0.4439, 0.0047, 0.8093], ["O", 0.8121, 0.9989, 0.5147], ["O", 0.74, 0.6006, 0.1248], ["P", 0.5667, 0.2284, 0.2437], ["P", 0.968, 0.6708, 0.3296], ["O", 0.1262, 0.5794, 0.2417], ["O", 0.6378, 0.1416, 0.2177], ["O", 0.3919, 0.9127, 0.3202], ["O", 0.6094, 0.0011, 0.664], ["O", 0.9265, 0.9189, 0.1425], ["P", 0.2507, 0.7611, 0.7512], ["P", 0.6399, 0.6626, 0.1567], ["O", 0.1781, 0.2985, 0.3946], ["O", 0.9538, 0.4523, 0.5369], ["B", 0.9515, 0.1289, 0.3416], ["P", 0.3416, 0.1995, 0.2628], ["P", 0.327, 0.5345, 0.1049], ["O", 0.7138, 0.7775, 0.1789], ["O", 0.9287, 0.6793, 0.2009], ["P", 0.8776, 0.8166, 0.7842], ["O", 0.6852, 0.8119, 0.3653], ["O", 0.2546, 0.1267, 0.271], ["P", 0.7637, 0.16, 0.2001], ["P", 0.3908, 0.3313, 0.0804], ["P", 0.8856, 0.975, 0.2171], ["O", 0.4655, 0.1366, 0.5469], ["P", 0.7703, 0.7977, 0.2962], ["O", 0.0959, 0.8877, 0.5981], ["O", 0.3173, 0.6912, 0.8459], ["O", 0.2107, 0.4774, 0.1164], ["O", 0.4824, 0.3075, 0.6823], ["O", 0.1684, 0.3681, 0.7264], ["O", 0.853, 0.6849, 0.0057], ["O", 0.5687, 0.8629, 0.4811], ["O", 0.7669, 0.8542, 0.7319], ["O", 0.9293, 0.8355, 0.9123], ["O", 0.5088, 0.2802, 0.1252], ["O", 0.1279, 0.7368, 0.7343], ["O", 0.8096, 0.0625, 0.7032], ["O", 0.2683, 0.2674, 0.6298], ["O", 0.0445, 0.0772, 0.6536], ["P", 0.3413, 0.5718, 0.872], ["O", 0.5036, 0.7782, 0.6829], ["O", 0.9738, 0.8565, 0.7297], ["O", 0.8745, 0.1768, 0.5663], ["O", 0.9832, 0.3724, 0.3669], ["O", 0.9699, 0.0364, 0.2994], ["O", 0.9114, 0.5117, 0.1065], ["O", 0.454, 0.5421, 0.878], ["O", 0.9464, 0.7369, 0.5787], ["O", 0.6792, 0.6866, 0.5306], ["O", 0.335, 0.4391, 0.6828], ["O", 0.6359, 0.6262, 0.2679], ["O", 0.7339, 0.015, 0.8747], ["O", 0.1463, 0.0138, 0.8479], ["O", 0.0096, 0.132, 0.4554], ["O", 0.8947, 0.6967, 0.8181], ["P", 0.9489, 0.7168, 0.9451], ["P", 0.0563, 0.3177, 0.3116], ["O", 0.6438, 0.1575, 0.7212], ["O", 0.2407, 0.5255, 0.7892], ["O", 0.3162, 0.274, 0.1557], ["O", 0.1801, 0.1914, 0.7658], ["P", 0.0248, 0.8097, 0.6367], ["O", 0.4636, 0.1616, 0.2708], ["P", 0.001, 0.1635, 0.565], ["P", 0.1659, 0.4848, 0.2211], ["P", 0.791, 0.0814, 0.5746], ["B", 0.1733, 0.2748, 0.6819], ["O", 0.2907, 0.748, 0.6449], ["O", 0.0903, 0.3839, 0.2173], ["O", 0.3697, 0.8068, 0.4898], ["O", 0.8372, 0.158, 0.3195], ["P", 0.4451, 0.8398, 0.4053], ["O", 0.2463, 0.0412, 0.6918], ["O", 0.2972, 0.5568, 0.98], ["P", 0.6199, 0.7598, 0.4502], ["P", 0.3452, 0.966, 0.7366], ["O", 0.3558, 0.3814, 0.5071]]}, "run_times": ["r²SCAN and HSE06 on the channel's crystal in our DFT code (8 atoms): 44 s on 16 vCPUs (Intel Xeon).", "melt, quench and vibrations of the glass with PET-MAD, 6 runs (109 atoms): 2,769 to 3,545 s each on 4 vCPUs (AMD EPYC).", "r²SCAN relaxation of the glass in our DFT code, 5 runs (109 atoms): 585 to 1,845 s each on 16 vCPUs (AMD EPYC, Intel Xeon).", "levels of the glass in our DFT code, once with HSE06 and twice with dielectric-dependent PBE0, 5 runs (109 atoms): 256 to 562 s each on 16 vCPUs (AMD EPYC, Intel Xeon).", "r²SCAN relaxation of the glass in our DFT code, with no result: 3,229 s on 16 vCPUs (Intel Xeon).", "melt and quench of the insulator on the channel with PET-MAD, 10 runs (240 atoms): 537 to 1,461 s each on 16 vCPUs (AMD EPYC, Intel Xeon).", "r²SCAN relaxation of the stack in our DFT code, 10 runs (240 atoms): 346 to 1,359 s each on 16 vCPUs (AMD EPYC, Intel Xeon)."]}